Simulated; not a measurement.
{"formula": "V2O5", "space_group": "Pnma", "property": "large polarons", "method": {"name": "r²SCAN, by Fröhlich's model and Feynman's solution of it, from the band masses, the Born charges and the vibrations at Γ", "program": "dft", "known_error": "In our tests on six simple semiconductors and halides, the electrons' coupling lay within 20% of the value that follows from measurements in five (listed by Devreese, arXiv:cond-mat/0004497) and was half of it in CuCl (whose measured phonon we took from memory), and holes, edges of d or f bands and compounds of Pb, Bi or Po weren't tested."}, "notes": ["Masses are in electron masses, at the polar phonons' energy from each band edge, and α is the Fröhlich coupling. The model leaves out short-range forces, which can trap a carrier whatever its α.", "Here k is in the reciprocal vectors of the cell that is given.", "The remaining notes are on the crystal's structure and ground state.", "A crystal with this formula and space group has been made, but this one began from another, predicted structure, and needn't have the same arrangement of atoms.", "The gap in r²SCAN is typically 20 to 30% too narrow, by our tests."], "caution": "Some of these results are doubtful; see the notes after them.", "values": {"electron_frohlich_coupling": 3.21, "electron_polaron_binding_meV": 286, "electron_polaron_mass_m_e": null, "hole_frohlich_coupling": 3.15, "hole_polaron_binding_meV": 279, "hole_polaron_mass_m_e": 5.9, "mean_longitudinal_polar_phonon_meV": 86}, "structure": {"cell": {"a": 7.952, "b": 6.455, "c": 7.514}, "sites": [["V", "4c", 0.1193, 0.25, 0.1185], ["V", "4c", 0.3257, 0.25, 0.7349], ["O", "4c", 0.1394, 0.25, 0.6637], ["O", "4c", 0.2889, 0.25, 0.9782], ["O", "4c", 0.4464, 0.25, 0.5112], ["O", "8d", 0.1229, 0.0314, 0.2475]], "relaxed_in": "r²SCAN", "starting_structure": "a calculated one from the Materials Project"}, "ground_state": {"method": "r²SCAN", "program": "dft", "energy_above_hull_meV_per_atom": 19, "magnetic_order": "none"}, "notes_on_the_results": {"notes": ["ε∞ is 5.00 and ε₀ is 20.9, and 1/ε∞ − 1/ε₀, as a mean over directions, is 0.151. The longitudinal polar modes that screen most lie between 44 and 129 meV.", "Electrons, at a point near k = (0, 0.4, 0): the conductivity mass is 2.3, and α uses ⟨√m⟩² = 2.6. Summed over the polar modes, α is 3.21, and with a mean phonon of 85 meV the length √(ħ/2mω) is 4.1 Å. The polaron is bound by 286 meV, and its mass is 4.7. So heavy a carrier, with so short a length, may really be a small polaron, which this model doesn't describe. By another interpolation of the bands, summed over the whole zone with any other valleys, the conductivity mass is about 1.9 instead, so the polaron's mass counts as no value.", "Holes, at the zone-boundary point k = (0, 0, 0.5): the conductivity mass is 2.9, and α uses ⟨√m⟩² = 2.5, over 2 bands. Summed over the polar modes, α is 3.15, and with a mean phonon of 85 meV the length √(ħ/2mω) is 4.2 Å. The polaron is bound by 279 meV, and its mass is 5.9. The bands' mixing, which is left out, would make the polaron heavier. By direction and band, the masses run from about 1.4 to 6.4 or more, so one mass stands for them only roughly. So heavy a carrier, with so short a length, may really be a small polaron, which this model doesn't describe.", "Each band within 0.12 eV of an edge is calculated out to 0.4 Å⁻¹ from it, and interpolated smoothly between the calculated directions. The conductivity mass is from the carriers' mean squared speed in those bands, by Boltzmann's weights. Their kT is set to two fifths of the phonons' energy, so that a parabolic band's current would be carried at that energy.", "For the coupling and the range of masses, a band is taken as a parabola in each direction, which understates α and the polaron's mass where it flattens further out. Where it doesn't reach the phonons' energy, the parabola is fitted where it comes nearest to that, and is rough. In the coupling, a split-off band counts by its Boltzmann factor at 300 K, or is left out if it's over 0.04 eV away and flat in some direction. A polaron's mass is the conductivity mass times the factor that Feynman's whole solution gives for the ellipsoid that best fits its band.", "The remaining notes are on the crystal's structure and ground state.", "The crystal lies 19 meV per atom above another structure of this formula, one from our own calculations in space group P4/n.", "Another structure of this formula, a measured one (COD 2020756) in space group Pmmn, lies 7 meV per atom below the crystal."]}, "run_times": {"this_property": ["r²SCAN DFPT Γ-point phonons, permittivity and Born charges with their ground state (28 atoms, 48 k-points, further k-points of its own for the field's response): 2.2 min on 16 vCPUs (Intel Xeon).", "r²SCAN single point with band energies, 2 runs (28 atoms, 36 k-points): 7 s (bands at 56 k-points) and 10 s (bands at 98 k-points) on 16 vCPUs (AMD EPYC).", "r²SCAN single point with band energies, 2 runs (28 atoms, 36 k-points): 21 s (bands at 10 k-points) and 32 s (bands at 6 k-points) on 4 vCPUs (Intel Xeon).", "Together these used 43 vCPU-minutes."]}}